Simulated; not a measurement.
{"formula": "CaLaGa3O7", "space_group": "Cmm2", "property": "band gap under pressure", "method": {"name": "r²SCAN, from cells of slightly less and more volume with the shape and atoms relaxed, at 0 K", "program": "dft", "known_error": "In our tests of r²SCAN on nine mostly stiff crystals without moments, the gap's dE/d ln V was on average 1.0 eV from the measured one and its dE/dP 7 meV per GPa, though a soft crystal's error per GPa can be many times that."}, "notes": ["The remaining notes are on the crystal's structure and ground state.", "The gap in r²SCAN is typically 20 to 30% too narrow, by our tests."], "caution": "Some of these results are doubtful; see the notes after them.", "structure": {"cell": {"a": 11.117, "b": 11.372, "c": 5.267}, "sites": [["Ca", "4d", 0.1589, 0, 0], ["La", "4e", 0, 0.3357, 0.0256], ["Ga", "4c", 0.25, 0.25, 0.5288], ["Ga", "4d", 0.3514, 0, 0.5524], ["Ga", "4e", 0, 0.14, 0.4822], ["O", "2a", 0, 0, 0.3125], ["O", "2b", 0, 0.5, 0.7105], ["O", "4d", 0.3608, 0, 0.2108], ["O", "4e", 0, 0.1399, 0.8239], ["O", "8f", 0.124, 0.2179, 0.3166], ["O", "8f", 0.2139, 0.3756, 0.733]], "relaxed_in": "r²SCAN", "starting_structure": "a calculated one from the Materials Project"}, "values": {"gap_slope_with_pressure_meV_per_GPa": 19.0, "gap_slope_with_log_volume_eV": -2.04, "least_direct_gap_slope_with_log_volume_eV": -2.04, "hydrostatic_bulk_modulus_GPa": 108}, "ground_state": {"method": "r²SCAN", "program": "dft", "energy_above_hull_meV_per_atom": 2, "band_gap_eV": 3.97, "magnetic_order": "none"}, "notes_on_the_results": {"notes": ["With 2% less and more volume (steps of 0.02 in ln V), and the shape and atoms relaxed, the pressure changes by +2.25 and −2.05 GPa, which is a bulk modulus of 108 GPa. Each 1% of volume changes a by 0.39%, b by 0.27% and c by 0.35%.", "The r²SCAN gap changes by +39 meV when squeezed and by −43 meV when stretched, so dE/d ln V is −2.04 eV and dE/dP is 19.0 meV per GPa.", "The gap stays direct, so the least direct gap has nearly the same slope.", "Its elastic constants didn't settle whether the structure is mechanically stable, and these results are for it with its symmetry kept."]}, "run_times": {"this_property": ["r²SCAN relaxation in a fixed cell, 6 runs (24 atoms, 128 k-points): from 21 s (2 steps) to 47 s (5 steps) on 16 vCPUs (AMD EPYC), summing to 3.6 min.", "r²SCAN single point with band energies, 3 runs (24 atoms, 24 k-points, bands at 38 k-points): 14 to 15 s each on 16 vCPUs (AMD EPYC), summing to 43 s.", "Together these used 69 vCPU-minutes."]}}